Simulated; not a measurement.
{"formula": "MgAu14Sn", "space_group": "Amm2", "property": "electric field gradients and quadrupole couplings", "method": {"name": "r²SCAN", "program": "dft", "known_error": "In our tests on 74 crystals, 83 quadrupole couplings of various elements lay typically 10% from the measured ones, and within 25% four times in five, though small ones can be far off."}, "notes": ["Spin–orbit coupling is left out, which can move the gradients at and beside Au and Sn. In our tests it moved some heavy elements' by next to nothing, and Bi's in Bi₂Se₃ by over half."], "caution": "Some of these results are doubtful; see the notes after them.", "structure": {"cell": {"a": 9.529, "b": 5.973, "c": 10.026}, "sites": [["Mg", "2a", 0, 0, 0], ["Au", "2b", 0.5, 0, -0.0038], ["Au", "2b", 0.5, 0, 0.4971], ["Au", "4c", 0.2464, 0, 0.8289], ["Au", "4c", 0.2557, 0, 0.3266], ["Au", "4d", 0, 0.2468, 0.252], ["Au", "4e", 0.5, 0.2461, 0.7462], ["Au", "8f", 0.2477, 0.2456, 0.077], ["Sn", "2a", 0, 0, 0.5036]], "relaxed_in": "r²SCAN", "starting_structure": "a calculated one from the Alexandria database"}, "values": {"sites": null}, "ground_state": {"method": "r²SCAN", "program": "dft", "energy_above_hull_meV_per_atom": 50, "magnetic_order": "none"}, "notes_on_the_results": {"notes": ["The gradients are for atoms at rest. Vzz is the tensor's principal value of largest size, in 10²¹ V/m², and η its asymmetry. C_Q is the size of eQVzz/h, for ¹⁹⁷Au, which has spin 3/2 and Q = +547 mb (Stone, IAEA, INDC(NDS)-0833, 2021). A site's number counts its element's sites in the structure's order. None is given as a value, since a gradient at Au didn't settle.", "The gradient at Au1 didn't settle, since its Vzz of about −1.23 changes by 0.49 on a coarser mesh of k-points.", "At Au2, Vzz = −2.44 along c and η = 0.17, so ¹⁹⁷Au has C_Q = 32.2 MHz and its NQR line at 16.2 MHz. A coarser mesh of k-points changes it by 23%.", "At Au3, Vzz = +4.06 towards a neighbouring Mg and η = 0.36, so ¹⁹⁷Au has C_Q = 53.7 MHz and its NQR line at 27.4 MHz. A coarser mesh of k-points changes it by 5%.", "At Au4, Vzz = +5.12 towards a neighbouring Sn and η = 0.79, so ¹⁹⁷Au has C_Q = 67.7 MHz and its NQR line at 37.2 MHz.", "At Au5, Vzz = +10.1 along c and η = 0.78, so ¹⁹⁷Au has C_Q = 133 MHz and its NQR line at 73.2 MHz.", "At Au6, Vzz = +2.33 along a and η = 0.75, so ¹⁹⁷Au has C_Q = 30.8 MHz and its NQR line at 16.8 MHz. A coarser mesh of k-points changes it by 18%.", "At Au7, Vzz = +5.10 towards a neighbouring Au and η = 0.78, so ¹⁹⁷Au has C_Q = 67.4 MHz and its NQR line at 36.9 MHz. A coarser mesh of k-points changes it by 6%.", "By Löwdin's projections, Au4's d orbitals hold 9.77 electrons, and dxy + dx²−y² − (dxz + dyz)/2 − dz² is +0.02, with z along the axis of Vzz; Au5's d orbitals hold 9.75 electrons, and dxy + dx²−y² − (dxz + dyz)/2 − dz² is +0.03, with z along the axis of Vzz; Au7's d orbitals hold 9.77 electrons, and dxy + dx²−y² − (dxz + dyz)/2 − dz² is +0.02, with z along the axis of Vzz. These counts move charge from anions to cations, so they compare only between sites with like neighbours, and to about 0.03 electron. A positive imbalance makes Vzz more positive, but uneven p orbitals, which aren't counted, often outweigh it.", "Vzz at other sites: Mg −0.38 (with η = 0.87, so of unsure sign), Sn −8.89.", "At another element's site that isn't called unsure, a coarser mesh of k-points may change the gradient by up to a quarter, or by 0.04 × 10²¹ V/m² where it is small."]}, "run_times": {"this_property": ["r²SCAN single point with electric field gradients, 2 runs (16 atoms, 800 eV cutoff): 1.9 min (336 k-points) and 3.1 min (640 k-points) on 16 vCPUs (Intel Xeon).", "r²SCAN single point (16 atoms, 864 k-points): 1.8 min on 16 vCPUs (Intel Xeon).", "Together these used 1.8 vCPU-hours."]}}